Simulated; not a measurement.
{"formula": "La8Ni2Ru", "space_group": "C2/m", "property": "magnetic ground state among collinear orders", "method": {"name": "r²SCAN", "program": "dft", "known_error": "On metals with no moment on V to Ni or in an f shell in our tests, it told rightly whether a magnet has a net moment or is an antiferromagnet in 4 of 7, gave moments to 7 of 18 that have no magnetic order, and made weak magnets' moments several times too large. Its competing phases and elements may have used any of our builds. Put on one zero, their energies agreed within 0.13 meV per atom in nine of ten, but about one magnetic run in fifty ended in another state."}, "notes": ["The moments are spins alone, and a site's is that within a sphere whose radius is about 0.4 of its atom's shortest bond.", "A label such as La1 counts that element's sites, in the structure's order."], "caution": "Some of these results are doubtful; see the notes after them.", "structure": {"cell": {"a": 12.977, "b": 7.423, "c": 7.426, "beta": 91.93}, "sites": [["La", "4i", 0.2082, 0, 0.8918], ["La", "4i", 0.2811, 0, 0.4093], ["La", "8j", 0.0333, 0.2585, 0.2606], ["Ni", "4i", 0.0985, 0, 0.5583], ["Ru", "2a", 0, 0, 0]], "relaxed_in": "r²SCAN", "starting_structure": "a calculated one from the Alexandria database"}, "values": {"magnetic_order": "ferromagnetic", "kind_of_order_is_decided_in_this_method": true, "net_moment_μB_per_formula_unit": 0.95, "magnetisation_T": 0.031, "site_moments_μB": {"La1": [0.06, -0.02], "La2": [0.07, 0.01], "La3": [0.05, 0.0], "Ni": [0.04, -0.04], "Ru": 0.06}, "spin_polarisation_at_fermi_level_percent": -1, "list_of_orders": [{"order": "parallel spins", "energy_meV_per_magnetic_atom": -2.8}, {"order": "no moments", "energy_meV_per_magnetic_atom": 6.5}]}, "ground_state": {"method": "r²SCAN", "program": "dft", "energy_above_hull_meV_per_atom": 84}, "notes_on_the_results": {"notes": ["By their coarse meshes of k-points, the list's energies can be several meV off.", "The polarisation is averaged over about 0.1 eV, and is negative since it favours the minority spin.", "DFT often gives a metal weak moments that the real one lacks, so this one's may not be real.", "This is the lowest state found from 11 collinear starts. The list's distances and energies, per magnetic atom, are from rougher runs with fewer k-points, on the structure relaxed from parallel spins. With the full k-points, and relaxed only where that promised a gain, the best other state lies 8.9 meV per magnetic atom higher. The atoms that count as magnetic here are half of the La, half of the Ni and all of the Ru."]}}